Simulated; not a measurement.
{"material": "amorphous Zr₅₄La₄₆ oxide", "nominal_atomic_percent": {"La": 16.61, "O": 63.9, "Zr": 19.49}, "how_its_cells_were_made": "The learned potential PET-MAD-S 1.6 cooled 6 melts of about 97 atoms (starting temperature 3900 to 4500 K) at 87 to 270 K/ps, with its pressure corrected to DFT's, to 45% of their starting temperature, and then to 300 K in a few ps. VASP, in r²SCAN+rVV10 without spin, then relaxed each glass's atoms and volume at 0 K. Springs kept the hot anions from pairing. So fast a quench leaves more disorder than a real glass has, and the composition may really crystallise or unmix.", "cells": 6, "density": {"method": "The volume that VASP's r²SCAN+rVV10 gave after the learned potential's quench.", "known_error": "It was 4% from the measured density (root mean square) in 45 oxide glasses and dense films.", "g_per_cm3": 5.82}, "thermal_conductivity": {"method": "Calculated by the harmonic theory of Allen and Feldman, in r²SCAN+rVV10 without spin, by our plane-wave PAW DFT code. That relaxed each cell's atoms again at its volume, to 0.003 eV/Å, and found its force constants by perturbation theory, at 500 eV and Γ. They were interpolated to 4×4×4 wavevectors, with the long-ranged forces of the Born charges. A mode's diffusivity sums its couplings to the others by the heat flux, and we gave that sum's delta function a Gaussian's standard deviation of 0.99 to 1 meV, which is four spacings of the lower half of the modes. The modes have Bose–Einstein statistics, and the structure is frozen at every temperature. Anharmonicity, the long free paths of sound waves, any electrons' heat and a film's interfaces are left out.", "known_error": "It usually reads low, and it failed its check on films. For about 55 bulk oxide glasses at room temperature, it gave a median 0.8 of the measured value, and 0.65 to 1.1 for eight in ten. About a quarter of those were measured as diffusivities, which we multiplied by our own heat capacities. For 19 oxide and nitride films the median was 0.8 too, but that range was 0.5 to 1.6, and it predicted the changes between one laboratory's films no better than assuming none. In–Zn and In–Ga–Zn oxides read 0.45 to 0.75, and no oxide of Hf or Zr could be checked. Other temperatures are nearly unchecked, and the cold values can be much lower still, as Si₃N₄'s was at 100 K.", "numerical_tests": "In tests on three to fourteen oxide cells each, other k-points, a higher cutoff or HSE06 moved the value at 300 K by under 2%. Twice the atoms moved Al₂O₃'s by 2%, and SiO₂'s by −1 ± 8%. VASP's force constants, with our own sum, agreed within 3% in two cells.", "cautions": ["Some of these results are doubtful; see the notes after them."], "at_300_k_w_per_m_k": 0.83, "its_standard_error_over_the_cells": 0.009, "by_cell_at_300_k_w_per_m_k": {"1": 0.801, "2": 0.843, "3": 0.807, "4": 0.832, "5": 0.861, "6": 0.837}, "thermal_diffusivity_at_300_k_mm2_per_s": 0.363, "by_temperature_w_per_m_k": {"100 K": 0.438, "150 K": 0.597, "200 K": 0.707, "250 K": 0.78, "300 K": 0.83, "400 K": 0.89, "500 K": 0.921, "600 K": 0.94}, "notes_on_the_results": {"cautions": ["In cell 5, the Bragg reflections are near or over our limit for a glass, so there may be some crystalline order.", "In cells 3, 5 and 6, some interpolated modes away from Γ are imaginary, and are left out."]}}, "minimum_thermal_conductivity": {"method": "Cahill and Pohl's formula, for comparison, with the speeds of sound from Voigt's averages of VASP's r²SCAN+rVV10 elastic constants. For those a learned potential proposed how the ions follow a strain.", "known_error": "For about 75 oxides and nitrides, the value at 300 K was a median 1.0 times the measured one, and 0.7 to 1.6 for eight in ten. Such cells' Young's moduli average about a fifth under the measured ones, so the speeds are probably a tenth low.", "longitudinal_and_transverse_speeds_km_per_s": [5.07, 2.54], "at_300_k_w_per_m_k": 0.85, "at_high_temperature_w_per_m_k": 0.95}, "thermodynamics": {"method": "Our harmonic sums over the same r²SCAN+rVV10 modes of our DFT code, at constant volume.", "known_error": "They weren't checked against measurements. They leave out anharmonicity, expansion, the glass transition and the configurational entropy.", "heat_capacity_j_per_g_k": {"100 K": 0.176, "150 K": 0.26, "200 K": 0.32, "250 K": 0.363, "300 K": 0.392, "400 K": 0.428, "500 K": 0.448, "600 K": 0.46}, "vibrational_entropy_at_300_k_j_per_k_and_mole_of_atoms": 22.4, "zero_point_energy_mev_per_atom": 59.3}, "vibrations": {"method": "Our sums over the same harmonic r²SCAN+rVV10 modes and Allen–Feldman diffusivities of our DFT code, with the cells pooled. A participation ratio is 1 where all atoms share a mode's energy equally.", "known_error": "They weren't checked against measurements. In four cells of various glasses, VASP's wavenumbers agreed within about 5 cm⁻¹ (root mean square). So small a cell describes the lowest band poorly, and overstates a localised mode's participation ratio.", "columns": ["per cent of the modes", "their mean diffusivity in mm²/s", "per cent of the conductivity at 300 K", "their mean participation ratio at Γ", "per cent of the infrared intensity at Γ, by the Born charges of every cell"], "by_wavenumber_per_cm": {"0 to 50": [2.2, 0.883, 6.7, 0.18, 0.3], "50 to 100": [8.9, 0.518, 15.6, 0.23, 1.4], "100 to 150": [10.8, 0.428, 15.4, 0.31, 3.2], "150 to 200": [9.9, 0.371, 11.9, 0.4, 6.5], "200 to 250": [9.8, 0.309, 9.4, 0.42, 9.4], "250 to 300": [9.3, 0.299, 8.2, 0.41, 15.1], "300 to 350": [9.0, 0.315, 8.0, 0.39, 18.9], "350 to 400": [8.1, 0.321, 6.8, 0.37, 12.9], "400 to 450": [7.2, 0.304, 5.4, 0.33, 10.1], "450 to 500": [6.6, 0.299, 4.5, 0.32, 8.6], "500 to 550": [5.6, 0.291, 3.4, 0.3, 5.6], "550 to 600": [4.0, 0.29, 2.2, 0.3, 3.5], "600 to 650": [2.4, 0.273, 1.1, 0.27, 1.8], "650 to 700": [3.0, 0.202, 0.9, 0.2, 1.2], "700 to 750": [2.1, 0.129, 0.4, 0.13, 1.0], "750 to 800": [1.0, 0.073, 0.1, 0.06, 0.5], "800 to 850": [0.1, 0.005, 0.0, 0.04, 0.0]}}, "dielectric_response": {"method": "Perturbation theory in r²SCAN+rVV10 by our DFT code, on a shifted 2×2×2 mesh, with the ions' part from the harmonic modes at Γ. One soft mode can dominate that part in a cell, so these are medians over every cell.", "known_error": "These weren't themselves checked against measurements. In 356 oxide cells both constants were a median 2% above those of a method in VASP, whose static constant erred by about 25% against measured oxides. That one was 1.6 to 1.8 times too high for five of nine films with much La or Zr, and only 0.4 to 0.6 of the four highest measured constants, those of Nb₂O₅, SrTa₂O₆, LaLuO₃ and a bismuth borate.", "electronic_dielectric_constant": 4.42, "static_dielectric_constant": 25.0, "mean_born_charges_e": {"La": 4.22, "O": -2.62, "Zr": 4.99}}, "notes_on_the_results": {"remarks": ["1 of the 6 melts showed Bragg peaks at first, and ended amorphous only when cooled again, faster."]}, "run_times": ["r²SCAN+rVV10 relaxation, perturbation theory with a field and Allen–Feldman sums in our DFT code, 6 runs (97 atoms): 567 to 650 s each on 16 vCPUs (AMD EPYC)."]}